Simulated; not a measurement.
{"formula": "Cs2AgMnS4", "space_group": "Fddd", "property": "magnetic ground state among collinear orders", "method": {"name": "r²SCAN+rVV10", "program": "dft", "known_error": "On insulators without a U in our tests, it told rightly whether a magnet has a net moment or is an antiferromagnet in 124 of 135, missed measured ordered moments by 0.4 μB on average, and gave an order to 9 of 22 that really have none. Its competing phases and elements may have used any of our builds. Put on one zero, their energies agreed within 0.13 meV per atom in nine of ten, but about one magnetic run in fifty ended in another state."}, "notes": ["The moments are spins alone, and a site's is that within a sphere whose radius is about 0.4 of its atom's shortest bond.", "Without a U, the gap in r²SCAN+rVV10 of a compound with moments on an open d shell can be several times too narrow."], "caution": "Some of these results are doubtful; see the notes after them.", "values": {"magnetic_order": "antiferromagnetic", "kind_of_order_is_decided_in_this_method": false, "net_moment_μB_per_formula_unit": 0.0, "site_moments_μB": {"Mn": [2.02, -2.02], "S": [0.04, -0.04]}, "list_of_orders": [{"order": "the ground state's order (spins opposed in all of the Mn–Mn pairs at 5.85 Å, 1/4 at 6.96 Å and half at 7.39 Å)", "energy_meV_per_magnetic_atom": -0.4}, {"order": "parallel spins", "energy_meV_per_magnetic_atom": 0}, {"order": "spins opposed in none of the Mn–Mn pairs at 5.85 Å, half at 6.96 Å and none at 7.39 Å", "energy_meV_per_magnetic_atom": 3.2}, {"order": "spins opposed in none of the Mn–Mn pairs at 5.85 Å, half at 6.96 Å and all at 7.39 Å", "energy_meV_per_magnetic_atom": 4.0}]}, "structure": {"origin_choice": 2, "cell": {"a": 5.854, "b": 13.579, "c": 23.572}, "sites": [["Cs", "16g", 0.125, 0.125, 0.302], ["Ag", "8a", 0.125, 0.125, 0.125], ["Mn", "8b", 0.125, 0.125, 0.625], ["S", "32h", 0.0779, 0.2826, 0.8217]], "relaxed_in": "r²SCAN+rVV10", "starting_structure": "a calculated one from the Alexandria database"}, "ground_state": {"method": "r²SCAN+rVV10", "program": "dft", "energy_above_hull_meV_per_atom": 76}, "notes_on_the_results": {"notes": ["By their coarse meshes of k-points, the list's energies can be several meV off.", "The magnetic order is undecided, since the lowest states are too close to rank with confidence. One of them has a net moment of 2.0 μB per formula unit, and the values are for another. Spins are opposed in all of the Mn–Mn pairs at 5.85 Å and in 1/4 at 6.96 Å. The spins form (111) layers 1.3 to 3.9 Å apart, two up and two down.", "This is the lowest state found from seven collinear starts. The list's distances and energies, per Mn, are from rougher runs with fewer k-points, on the structure relaxed from parallel spins. With the full k-points, and relaxed only where that promised a gain, this state lies 0.3 meV per Mn below parallel spins. Relaxing this order promised next to no gain, so its structure is the one to which the parallel start relaxed. The gap depends on the order: in r²SCAN+rVV10 and on the same k-points, another state, with a net moment of 2.0 μB per formula unit, has a gap that is 0.20 eV narrower. The list leaves out further states, from +4.2 up."]}}